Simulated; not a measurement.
{"formula": "VC10O6N3H8", "space_group": "C2", "property": "spin–orbit splittings at the band edges", "method": {"name": "r²SCAN with spin–orbit coupling", "program": "dft", "known_error": "In our tests on 11 semiconductors with no atom heavier than tellurium, r²SCAN's split-off energies were typically 5% under the measured ones (in Carrier and Wei, arXiv:cond-mat/0403409), while its gaps are usually too narrow, and its spin splittings have had only one test against measurement (Sakano et al., arXiv:1205.3005)."}, "notes": ["The bands, and so the gap, were made self-consistent with spin–orbit coupling, with no atom moved.", "Coordinates of k are in the reciprocal axes of the conventional cell.", "The remaining notes are on the crystal's structure and ground state.", "In a crystal of molecules, the gap in r²SCAN+rVV10 was typically 35 to 45% narrower than by G₀W₀ in our tests."], "structure": {"cell": {"a": 9.248, "b": 12.261, "c": 6.331, "beta": 131.18}, "sites": [["V", "2a", 0, -0.003, 0], ["C", "2a", 0, 0.389, 0], ["C", "2b", 0, 0.8152, 0.5], ["C", "4c", 0.0433, 0.6438, 0.4451], ["C", "4c", 0.0732, 0.2196, 0.9051], ["C", "4c", 0.0745, 0.3327, 0.8987], ["C", "4c", 0.1503, 0.1402, 0.8201], ["O", "4c", 0.1221, 0.0394, 0.85], ["O", "4c", 0.1728, 0.9224, 0.2607], ["O", "4c", 0.2313, 0.168, 0.7358], ["N", "2a", 0, 0.1674, 0], ["N", "4c", 0.068, 0.7511, 0.4131], ["H", "2a", 0, 0.4774, 0], ["H", "2b", 0, 0.9032, 0.5], ["H", "4c", 0.092, 0.5783, 0.3926], ["H", "4c", 0.1295, 0.7804, 0.3366], ["H", "4c", 0.1342, 0.3739, 0.8195]], "relaxed_in": "r²SCAN+rVV10", "starting_structure": "a measured one from the Crystallography Open Database"}, "values": {"r²SCAN_gap_without_the_coupling_eV": 3.19, "r²SCAN_gap_with_the_coupling_eV": 3.19, "valence_top_at": "Γ", "conduction_bottom_at": "near k = (0.33, 0, 0.08)", "valence_spin_splitting_meV": 0, "valence_spin_splitting_coefficient_α_eV_Å": "under 0.05", "conduction_spin_splitting_meV": 1}, "ground_state": {"method": "r²SCAN+rVV10", "program": "dft", "energy_above_hull_meV_per_atom": 183, "magnetic_order": "none"}, "notes_on_the_results": {"notes": ["Without the coupling, neither edge is a threefold level that lies clear of the other bands, so no split-off energy is given.", "Spins at the valence edge: the band's two branches lie within 1 meV of each other. Near Γ they have no splitting that is linear in k, or one with a coefficient under 0.05 eV Å.", "Spins at the conduction edge: the band's two branches lie 1.3 meV apart. The edge is a valley away from the k-points at which time reversal makes them meet, so it has no linear coefficient.", "The remaining notes are on the crystal's structure and ground state.", "Its volume ends 6% smaller than in the measured structure from which it began. The calculation leaves out thermal and zero-point expansion."]}, "run_times": {"this_property": ["r²SCAN single point (28 atoms, 36 k-points): 15 s on 4 vCPUs (AMD EPYC).", "r²SCAN single point (28 atoms, 144 k-points): 11 s on 16 vCPUs (AMD EPYC).", "r²SCAN single point with band energies (28 atoms, 36 k-points, bands at 93 k-points): 14 s on 16 vCPUs (AMD EPYC).", "r²SCAN single point with band energies, 2 runs (28 atoms, 36 k-points, bands at 15 k-points): 16 to 20 s each on 4 vCPUs (AMD EPYC).", "r²SCAN+SOC single point with band energies (28 atoms, 36 k-points, with a search for the band edges over many further k-points): 39 s on 16 vCPUs (AMD EPYC).", "Together these used 20 vCPU-minutes."]}}